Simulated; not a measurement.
{"material": "amorphous Si₅₉Mg₃₃Al₈ oxide", "nominal_atomic_percent": {"Al": 3.04, "Mg": 12.55, "O": 61.98, "Si": 22.43}, "how_its_cells_were_made": "The learned potential PET-MAD-S 1.6 cooled 6 melts of about 100 atoms (starting temperature 3500 to 4200 K) at 77 to 92 K/ps, with its pressure corrected to DFT's, to 45% of their starting temperature, and then to 300 K in a few ps. VASP, in r²SCAN+rVV10 without spin, then relaxed each glass's atoms and volume at 0 K. Springs kept the hot anions from pairing. So fast a quench leaves more disorder than a real glass has, and the composition may really crystallise or unmix.", "cell": "Number 5 of 6. One cell's values scatter about the glass's.", "atoms_in_the_cell": {"Al": 4, "Mg": 12, "O": 62, "Si": 22}, "structure": {"method": "A learned potential's quench, last relaxed in r²SCAN+rVV10 by our DFT code.", "cubic_cell_side_angstrom": 10.783, "positions_angstrom": {"Al": [[4.42, 8.52, 0.69], [5.5, 7.59, 5.57], [9.14, 9.42, 5.8], [8.89, 5.59, 8.39]], "Mg": [[4.63, 5.69, 0.37], [7.89, 1.49, 6.95], [9.48, 3.92, 5.1], [7.65, 4.2, 2.84], [0.73, 4.82, 9.28], [1.88, 10.24, 7.61], [6.06, 6.83, 2.39], [2.24, 2.28, 8.4], [1.92, 7.12, 1.76], [0.51, 6.63, 4.37], [6.29, 1.7, 4.08], [4.09, 0.47, 2.18]], "O": [[7.93, 10.78, 0.94], [9.62, 3.96, 3.06], [8.3, 2.46, 0.21], [3.89, 7.1, 1.63], [0.97, 4.01, 4.41], [10.34, 8.61, 6.81], [7.76, 6.17, 3.13], [6.84, 8.97, 9.13], [4.03, 0.05, 4.03], [10.06, 9.45, 1.74], [8.23, 8.25, 4.96], [9.35, 4.33, 9.55], [7.61, 6.49, 9.06], [1.6, 8.27, 8.35], [7.04, 2.98, 8.73], [3.7, 0.46, 6.71], [2.67, 0.4, 9.19], [7.54, 8.65, 2.39], [5.8, 8.81, 6.72], [3.55, 4.29, 3.81], [5.61, 8.11, 3.91], [4.83, 2.28, 2.77], [10.49, 6.33, 8.27], [9.89, 1.31, 1.98], [5.7, 4.49, 7.07], [3.86, 7.95, 9.81], [6.83, 6.29, 5.56], [6.79, 10.65, 3.98], [1.23, 0.01, 2.9], [8.55, 8.23, 0.06], [1.38, 6.7, 6.24], [2.74, 5.99, 8.3], [5.31, 9.68, 1.83], [3.53, 4.07, 1.21], [1.88, 3.39, 10.02], [0.81, 5.77, 2.6], [10.18, 10.15, 4.64], [1.14, 3.23, 1.81], [1.63, 6.57, 10.53], [3.1, 9.8, 0.75], [9.58, 5.99, 5.03], [9.29, 1.88, 8.55], [7.3, 3.81, 4.84], [4.47, 2.49, 8.15], [0.57, 3.52, 7.74], [1.88, 10.21, 5.41], [0.83, 1.04, 7.48], [2.94, 1.54, 0.81], [0.78, 0.21, 0.26], [2.79, 4.42, 6.26], [5.92, 0.28, 8.18], [8.36, 4.71, 6.98], [2.59, 2.07, 5.06], [7.48, 2.23, 2.59], [9.54, 2.23, 6.1], [5.7, 4.83, 2.2], [6.05, 7.34, 0.33], [8.05, 10.25, 6.97], [6.05, 1.74, 6.1], [5.09, 4.6, 9.7], [4.02, 6.79, 5.98], [1.2, 8.27, 3.63]], "Si": [[2.85, 5.98, 6.67], [2.5, 3.65, 4.86], [10.51, 2.19, 7.4], [6.67, 9.68, 7.71], [2.52, 7.25, 9.37], [6.98, 4.73, 6.13], [6.28, 9.43, 3.15], [4.49, 3.81, 2.55], [8.22, 6.72, 4.55], [8.5, 2.94, 9.5], [0.87, 9.76, 4.15], [2.38, 0.2, 10.73], [8.35, 1.48, 1.5], [3.09, 0.52, 5.16], [5.56, 3.73, 8.52], [0.37, 4.24, 2.83], [7.24, 7.7, 10.03], [2.33, 3.08, 0.73], [8.51, 9.29, 1.28], [0.1, 0.08, 1.73], [5.04, 1.24, 7.23], [0.45, 7.47, 7.4]]}}, "density": {"method": "The volume that VASP's r²SCAN+rVV10 gave after the learned potential's quench.", "known_error": "It was 4% from the measured density (root mean square) in 45 oxide glasses and dense films.", "g_per_cm3": 2.66}, "thermal_conductivity": {"method": "Calculated by the harmonic theory of Allen and Feldman, in r²SCAN+rVV10 without spin, by our plane-wave PAW DFT code. That relaxed the cell's atoms again at its volume, to 0.003 eV/Å, and found its force constants by perturbation theory, at 500 eV and Γ. They were interpolated to 4×4×4 wavevectors, with the long-ranged forces of the Born charges. A mode's diffusivity sums its couplings to the others by the heat flux, and we gave that sum's delta function a Gaussian's standard deviation of 1.4 meV, which is four spacings of the lower half of the modes. The modes have Bose–Einstein statistics, and the structure is frozen at every temperature. Anharmonicity, the long free paths of sound waves, any electrons' heat and a film's interfaces are left out.", "known_error": "It usually reads low, and it failed its check on films. For about 55 bulk oxide glasses at room temperature, it gave a median 0.8 of the measured value, and 0.65 to 1.1 for eight in ten. About a quarter of those were measured as diffusivities, which we multiplied by our own heat capacities. For 19 oxide and nitride films the median was 0.8 too, but that range was 0.5 to 1.6, and it predicted the changes between one laboratory's films no better than assuming none. In–Zn and In–Ga–Zn oxides read 0.45 to 0.75, and no oxide of Hf or Zr could be checked. Other temperatures are nearly unchecked, and the cold values can be much lower still, as Si₃N₄'s was at 100 K.", "at_300_k_w_per_m_k": 1.04, "along_x_y_and_z_at_300_k_w_per_m_k": [1.02, 1.08, 1.01], "by_temperature_w_per_m_k": {"100 K": 0.49, "150 K": 0.707, "200 K": 0.858, "250 K": 0.964, "300 K": 1.04, "400 K": 1.14, "500 K": 1.2, "600 K": 1.24}}, "dielectric_response": {"method": "Perturbation theory in r²SCAN+rVV10 by our DFT code, on a shifted 2×2×2 mesh, with the ions' part from the harmonic modes at Γ. One soft mode can dominate that part in a cell.", "known_error": "These weren't themselves checked against measurements. In 356 oxide cells both constants were a median 2% above those of a method in VASP, whose static constant erred by about 25% against measured oxides. That one was 1.6 to 1.8 times too high for five of nine films with much La or Zr, and only 0.4 to 0.6 of the four highest measured constants, those of Nb₂O₅, SrTa₂O₆, LaLuO₃ and a bismuth borate.", "electronic_dielectric_constant": 2.46, "static_dielectric_constant": 6.93, "mean_born_charges_e": {"Al": 2.78, "Mg": 2.07, "O": -1.68, "Si": 3.09}}, "run_times": ["r²SCAN+rVV10 relaxation, perturbation theory with a field and Allen–Feldman sums in our DFT code (100 atoms): 341 s on 16 vCPUs (AMD EPYC)."]}